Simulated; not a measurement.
{"formula": "Ba2ScMoO6", "space_group": "I4/mmm", "property": "refractive index and optical absorption", "method": {"name": "r²SCAN+U by independent particles, moved to HSE06's gap, without excitons, local fields, phonons or spin–orbit coupling", "program": "dft", "known_error": "We have no test on magnets, and in our tests on 54 other crystals with direct gaps over 1.2 eV, it missed the refractive index measured below the gap by 3% on average."}, "notes": ["Those differ slightly, which adds to the error of any difference between the runs, and can by itself fail a check.", "In a magnet one shift for all transitions is crude, and those within an ion's own shell, which colour many such crystals, are missing.", "The onsets share the error of HSE06's gap. In our one test on a magnet of a 4d or 5d metal HSE06's gap was about 2 eV wider than the measured one, and in 44 magnetic insulators of 3d metals it missed by 0.7 eV on average.", "The remaining notes are on the crystal's structure and ground state.", "The gap in r²SCAN+U may be too narrow, but a U on Mo or W can also open a gap in a crystal that is really a metal.", "r²SCAN+U can choose the wrong magnetic order, or give one to a crystal that really has none.", "A U can give moments to a compound with one d electron that really has none, as it does the metal SrVO₃, and VO₂, whose ions really pair."], "caution": "Some of these results are doubtful; see the notes after them.", "structure": {"cell": {"a": 5.835, "c": 8.094}, "sites": [["Ba", "4d", 0, 0.5, 0.25], ["Sc", "2a", 0, 0, 0], ["Mo", "2b", 0, 0, 0.5], ["O", "4e", 0, 0, 0.264], ["O", "8h", 0.2548, 0.2548, 0]], "relaxed_in": "r²SCAN+U (U = 2.7 eV on Mo)", "starting_structure": "a calculated one from the Alexandria database"}, "values": {"refractive_index_at_long_wavelengths": 2.26, "electronic_permittivity": 5.12, "refractive_index_at_589_nm": 2.38, "refractive_index_at_589_nm_by_polarisation": {"across c": 2.37, "along c": 2.4}, "birefringence_at_long_wavelengths": 0.048, "birefringence_at_589_nm": 0.033, "abbe_number": null, "onset_of_direct_absorption_at_1_per_μm_eV": 2.98, "onset_above_band_gap_eV": 1.86, "onset_of_direct_absorption_at_10_per_μm_eV": 3.05, "direct_absorption_at_589_nm_per_μm": 0.1, "efficiency_of_an_ideal_solar_cell_0.5_μm_thick_by_direct_absorption_percent": 3.8}, "ground_state": {"method": "r²SCAN+U", "program": "dft", "energy_above_hull_meV_per_atom": 0, "magnetic_order": "antiferromagnetic"}, "notes_on_the_results": {"notes": ["Every transition is moved up by 0.41 eV, which makes the least direct gap 1.12 eV, as in HSE06. That is also its band gap.", "The transition across r²SCAN+U's least direct gap is forbidden or nearly so: its Kane energy 2|p|²/m is under 0.01 eV. No transition at that point up to 3.0 eV higher has a mean Kane energy of 1 eV.", "Direct absorption that is under 1 per μm, but can still matter in a thick piece, begins at the least direct gap of 1.12 eV.", "The polarisations' onsets lie close together: their spread, from where one reaches 1 per μm to where all do, is 0.08 eV.", "Up to 8 eV, the mean ε₂, smoothed by 0.1 eV, has peaks of 2.6 at 3.2 eV, 4.5 at 4.5 eV, 4.7 at 5.1 eV and 4.7 at 6.7 eV.", "Light of 589 nm lies above the direct gap, so the index there is the real part of a complex one, which we haven't tested and which can change fast with the wavelength. The mean index rises by 0.1243 from 656 to 486 nm, for an Abbe number of 11.1, which doesn't count, since the crystal absorbs at or near those wavelengths.", "Sunlight (AM1.5G) offers 43.9 mA/cm² above the band gap of 1.12 eV, of which a film 500 nm thick on a mirror, with no reflection at its front, absorbs 5.4. With only the radiative loss of a perfect absorber with that gap, a film's efficiency would be 3.8%.", "The order of its spins splits polarisations that the given structure makes alike, so the spread of the onsets is unsure, and the birefringence may owe something to that order.", "HSE06 can hold up moments and open a false gap in a compound of a 4d or 5d metal that is really a metal, as many ruthenates and molybdates are."]}, "run_times": {"this_property": ["HSE06 single point with band energies (20 atoms, 32 k-points, bands at 3 k-points, spin-polarised): 60 s on 16 vCPUs (AMD EPYC).", "PBEsol+U single point, 2 runs (20 atoms, 8 k-points, spin-polarised): 9 to 12 s each on 4 vCPUs.", "PBEsol+U search for the lowest filling of the orbitals (20 atoms, 8 k-points, spin-polarised, light settings): 48 s on 4 vCPUs (AMD EPYC 7R43).", "HSE06 single point with band energies (20 atoms, 32 k-points, bands at 3 k-points, spin-polarised): 3.1 min on 16 vCPUs (AMD EPYC).", "r²SCAN+U single point with independent-particle optics (20 atoms, 192 k-points, 96-point k-mesh for the optics, 181 bands, k·p interpolation between the k-points, spin-polarised): 48 s on 16 vCPUs (AMD EPYC).", "r²SCAN+U single point with independent-particle optics (20 atoms, 192 k-points, 1 k-point for the optics, 66 empty bands, spin-polarised): 48 s on 16 vCPUs (AMD EPYC).", "Together these used 96 vCPU-minutes."]}}